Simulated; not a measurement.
{"formula": "CoGaIO6", "space_group": "P-31c", "property": "electric field gradients and quadrupole couplings", "method": {"name": "r²SCAN", "program": "dft", "known_error": "In our tests on 74 crystals, none a known magnet or with a U, 83 quadrupole couplings lay typically 10% from the measured ones, but small ones can be far off, and in four salts with nearly degenerate d orbitals Fe's Mössbauer splittings were mostly 1.6 to 3 times too large."}, "notes": ["The gradients are for atoms at rest. Vzz is the tensor's principal value of largest size. A coupling is the size of eQVzz/h, for the isotope's tabulated quadrupole moment Q (Stone, IAEA, INDC(NDS)-0833, 2021).", "Spin–orbit coupling is left out, which can move the gradients at and beside I. In our tests it moved some heavy elements' by next to nothing, and Bi's in Bi₂Se₃ by over half.", "The gradients are those of the magnetic state, whose order, uneven filling of the orbitals or slight distortion can give a site a gradient or an asymmetry that the structure's symmetry forbids. Where it makes a site's atoms differ, the largest is given. An NQR line leaves out the hyperfine field of that order, which would split it.", "The remaining notes are on the crystal's structure and ground state.", "r²SCAN can choose the wrong magnetic order, or give one to a crystal that really has none."], "caution": "The crystal's structure or ground state is in some doubt; see the notes after the results.", "values": {"sites": {"Co": {"Vzz_1e21_V_per_m2": 9.4, "asymmetry": 0.0, "isotope": "59Co", "quadrupole_coupling_size_MHz": 95.4, "highest_NQR_line_MHz": 20.4}, "Ga": {"Vzz_1e21_V_per_m2": 2.77, "asymmetry": 0.0, "isotope": "69Ga", "quadrupole_coupling_size_MHz": 11.4, "highest_NQR_line_MHz": 5.72}, "I": {"Vzz_1e21_V_per_m2": 1.76, "asymmetry": 0.0, "Vzz_axis": "along c", "isotope": "127I", "quadrupole_coupling_size_MHz": 29.3, "highest_NQR_line_MHz": 8.79}, "O": {"Vzz_1e21_V_per_m2": 13.6, "asymmetry": 0.8, "isotope": "17O", "quadrupole_coupling_size_MHz": 8.44, "highest_NQR_line_MHz": 2.31}}}, "structure": {"cell": {"a": 5.022, "c": 8.902}, "sites": [["Co", "2b", 0, 0, 0], ["Ga", "2c", "1/3", "2/3", 0.25], ["I", "2d", "2/3", "1/3", 0.25], ["O", "12i", 0.0127, 0.3596, 0.6328]], "relaxed_in": "r²SCAN", "starting_structure": "a calculated one from the Alexandria database"}, "ground_state": {"method": "r²SCAN", "program": "dft", "energy_above_hull_meV_per_atom": 86, "magnetic_order": "antiferromagnetic"}, "notes_on_the_results": {"notes": ["By Löwdin's projections, I's p orbital along the axis of Vzz holds 0.83 electrons, and the two across it 0.82 each on average. These counts move charge from anions to cations, so they compare only between sites with like neighbours, and to about 0.03 electron. In our tests an imbalance of under 0.2 electron followed the gradient poorly.", "The remaining notes are on the crystal's structure and ground state.", "Without a U, the gap in r²SCAN of a compound with moments on an open d shell can be several times too narrow."]}, "run_times": {"this_property": ["r²SCAN single point with electric field gradients (18 atoms, 320 k-points, spin-polarised): 41 s on 16 vCPUs (Intel Xeon).", "r²SCAN single point (18 atoms, 320 k-points, spin-polarised): 15 s on 16 vCPUs (AMD EPYC).", "Together these used 15 vCPU-minutes."]}}